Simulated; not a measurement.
{"molecule": "SiEtCl2", "what": "The cross section and rate for the ionisation of dichloro(ethyl)silicon by electrons, with its polarisability, in the gas", "formula": "C2H5Cl2Si", "ligands": {"Et": "ethyl"}, "about": "Each species is calculated as one molecule in vacuum, in its lowest form found. Molecules are chosen to fill series, and some have never been made.", "series": ["The ions of MEtCl2, in the gas", "The ions of SiCl2X, in the gas", "The ions of SiEtX2, in the gas", "The ions of SiEtₙCl2, in the gas", "The ions of SiEt₃₋ₙClₙ, in the gas", "The ions of SiEtClₙ, in the gas"], "method": {"structure": "The lowest form found of the neutral, a doublet, from starts that the learned potential OrbMol-v2 proposed. It was relaxed in ωB97X-D3(BJ), in PySCF.", "cross_section": "The binary-encounter-Bethe (BEB) model of Kim and Rudd (Phys. Rev. A 50, 3954), a formula with no fitted constant, on the binding and kinetic energies of Hartree–Fock orbitals from PySCF 2.15.1. Those are in def2-TZVP. The level with the largest share (95%) of the orbital that ωB97X-D3(BJ)'s ion lacks is moved to ωB97M-V's vertical ionisation energy, as is any that lies above that, and the others keep Hartree–Fock's energies, which are often too deep. The rates depend strongly on those levels, so they're rougher than the peak. It's the total over all the ions that a collision gives, but leaves out excitation followed by autoionisation. Orbitals of like energies are listed together. Atoms beyond Ne have that basis uncontracted, and SBKJC core potentials, after Huo and Kim (Chem. Phys. Lett. 319, 576). Ionisation from those cores is left out.", "on_G₀W₀'s_levels": "The same sum, on ωB97X-D3(BJ)'s orbitals in that basis, with their binding energies from PySCF's G₀W₀ (density-fitted, by analytic continuation), and with no level moved. Each estimates a band of the photoelectron spectrum, without spin–orbit coupling, though beyond about 20 eV a real band often breaks up into satellites. Levels that DFT puts deeper than 40 eV only keep DFT's energies, and are marked so. A level's make-up is Löwdin's, in the free atoms' orbitals. Each spin has levels of its own, which only roughly stand for the ion's multiplets.", "dipole_and_polarisability": "ωB97M-V without its VV10 term, in PySCF, with all electrons in x2c-TZVPPall and diffuse functions. The polarisability is the electronic part alone, from the dipole in small static fields."}, "checks_against_measurements": ["On 13 measured peak cross sections of main-group molecules (etchants, CO2 and halides of Si, Ga, Ge and Sn), BEB on Hartree–Fock's levels is off by a mean of 1.54 Å² (20.6%), and it misses the limits that were set beforehand (20% in values, 50% in their differences, and 85% of those with the right sign). Its mean signed error is -9.8%, and its largest is 3.71 Å². Its differences between related molecules are 38% off, and 10 of the 11 that are clearly not zero have the right sign. On those 13, BEB on G₀W₀'s levels is off by 22.7%, and misses the limits too. On 7 more (alcohols, oxides of nitrogen and C2H2), which are too few to judge, the two are off by 12.5% and 20.6%, or 16.1% and 19.5% with a rough value for SiMe4.", "The rates, and the cross sections away from the peak, aren't checked.", "On 240 measured photoelectron bands up to 20 eV, of 50 small closed-shell molecules with no metal (matched in order), G₀W₀ is off by a mean of 0.24 eV (1.6%) and at most 1.0 eV, which passes the limit of 3% that was set beforehand. On 58 measured first bands of closed shells, many with heavy atoms, G₀W₀ is off by a mean of 0.15 eV (1.3%) and at most 0.5 eV, which passes the limit of 3% that was set beforehand. Radicals' aren't checked.", "On 16 measured polarisabilities (of hydrides, halides, three metallocenes and OsO4), ωB97M-V is off by a mean of 0.31 Å³ (3.6%), which passes the limit of 6% that was set beforehand, as do its trends. It had no case like this one, so this counts as unchecked."], "vertical_ionisation_energy_eV": {"ωB97M-V": 8.18, "PBE0-D3(BJ)": 8.33, "r²SCAN-D4": 8.3, "B2GP-PLYP-D3(BJ)": 8.27, "CCSD(T)": 8.31}, "Hartree–Fock_orbitals_[binding_eV,kinetic_eV,electrons]": [[9.4, 21.3, 1, "moved to the ionisation energy"], [12.0, 27.3, 1], [12.4, 25.2, 3], [12.7, 23.5, 1], [12.9, 23.7, 1], [13.3, 22.3, 1], [13.8, 23.0, 3], [13.9, 27.8, 2], [14.7, 29.7, 2], [14.9, 23.2, 2], [15.9, 24.1, 1], [16.3, 23.5, 1], [17.1, 23.6, 2], [18.0, 19.0, 1], [18.8, 18.1, 1], [23.5, 32.4, 2], [28.2, 33.5, 2], [29.6, 14.8, 2], [30.4, 13.5, 2], [305.7, 435.9, 4]], "BEB_cross_section_Å²": {"10 eV": 0.251, "12 eV": 0.51, "15 eV": 1.78, "20 eV": 5.2, "30 eV": 9.97, "50 eV": 13.8, "70 eV": 14.4, "100 eV": 13.9, "200 eV": 10.7, "500 eV": 6.15, "1000 eV": 3.69}, "its_peak": {"eV": 70, "Å²": 14.4}, "BEB_rate_coefficient_for_Maxwellian_electrons_m³_per_s": {"kT = 2 eV": {"value": 3.8e-16, "with_the_methods'_highest_and_lowest_ionisation_energies": [3.5e-16, 3.8e-16]}, "kT = 3 eV": {"value": 2.8e-15, "with_the_methods'_highest_and_lowest_ionisation_energies": [2.7e-15, 2.8e-15]}, "kT = 5 eV": {"value": 1.9e-14, "with_the_methods'_highest_and_lowest_ionisation_energies": [1.8e-14, 1.9e-14]}, "kT = 10 eV": {"value": 9.9e-14, "with_the_methods'_highest_and_lowest_ionisation_energies": [9.9e-14, 9.9e-14]}}, "on_G₀W₀'s_levels": {"G₀W₀_levels_[binding_eV,kinetic_eV,electrons,make-up]": [[8.7, 21.4, 1, "44% Si 3p, 24% Cl 3p"], [11.4, 27.6, 1, "43% Cl 3p, 36% C 2p"], [11.8, 25.6, 3, "82% Cl 3p"], [12.1, 23.8, 2, "97% Cl 3p"], [12.6, 22.7, 1, "79% Cl 3p"], [13.0, 23.3, 3, "64% Cl 3p"], [13.2, 28.4, 2, "47% C 2p, 42% H 1s"], [13.8, 29.9, 2, "66% C 2p"], [14.1, 23.3, 2, "72% Cl 3p"], [15.1, 24.0, 2, "50% C 2p, 20% H 1s"], [16.0, 23.8, 2, "61% C 2p, 28% H 1s"], [16.8, 19.0, 1, "38% Cl 3p, 22% C 2p"], [17.2, 18.6, 1, "36% Cl 3p, 25% Si 3s"], [21.0, 33.0, 2, "38% C 2s, 34% H 1s"], [24.6, 34.3, 2, "57% C 2s, 26% H 1s"], [25.1, 15.0, 2, "86% Cl 3s"], [25.8, 13.4, 2, "75% Cl 3s"], [279.8, 435.5, 4, "99% C 1s", "DFT's"]], "BEB_cross_section_Å²": {"10 eV": 0.161, "12 eV": 0.461, "15 eV": 2.28, "20 eV": 6.18, "30 eV": 11.5, "50 eV": 15.4, "70 eV": 16.0, "100 eV": 15.3, "200 eV": 11.7, "500 eV": 6.65, "1000 eV": 3.98}, "its_peak": {"eV": 68, "Å²": 16.0}, "BEB_rate_coefficient_for_Maxwellian_electrons_m³_per_s": {"kT = 2 eV": 3.8e-16, "kT = 3 eV": 3.2e-15, "kT = 5 eV": 2.2e-14, "kT = 10 eV": 1.1e-13}, "agreement": "Its first level, at 8.65 eV, is 6% above ωB97M-V's vertical ionisation energy. Its peak is 11% above that on Hartree–Fock's levels, and its rate at kT = 3 eV is 13% above theirs."}, "in_ωB97M-V": {"dipole_moment_D": 2.12, "mean_polarisability_Å³": 12.2}, "atoms_in_ωB97X-D3(BJ)_Å": "Si 0.000 0.000 0.000; C -2.528 0.512 -1.201; C -1.812 -0.421 -0.216; H -2.482 1.550 -0.862; H -3.580 0.234 -1.298; H -2.072 0.462 -2.192; H -1.866 -1.462 -0.551; H -2.276 -0.379 0.774; Cl 0.158 1.934 0.685; Cl 0.936 -0.110 -1.829", "run_times": ["ωB97X-D3(BJ) relaxations of a neutral species, with its vibrations, and its single points in four functionals and with spin–orbit coupling, and its ions at that structure, its Hartree–Fock orbitals and its dipole in small fields, in PySCF (10 atoms): 894 s on 4 vCPUs (AMD EPYC).", "ωB97X-D3(BJ) single points of a neutral and its cation, with the neutral's Hartree–Fock orbitals and G0W0 levels, in PySCF (10 atoms): 109 s on 4 vCPUs (AMD EPYC)."]}